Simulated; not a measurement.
{"formula": "Sr2ZrGeS5", "space_group": "Cmc2_1", "property": "elastic stiffness", "method": {"name": "r²SCAN, from the stresses under small strains with the atoms relaxed, at 0 K", "program": "dft", "known_error": "In our tests of r²SCAN on semiconductors and insulators without moments, the bulk modulus was typically 6% from the measured one (167 crystals), and the shear modulus 4%, mostly too high (57). The strained cells have tetrahedra with Blöchl's correction."}, "caution": "Some of these results are doubtful; see the notes after them.", "structure": {"cell": {"a": 3.97, "b": 16.966, "c": 13.162}, "sites": [["Sr", "4a", 0, 0.0884, 0], ["Sr", "4a", 0, 0.1331, 0.3453], ["Zr", "4a", 0, 0.221, 0.6163], ["Ge", "4a", 0, 0.446, 0.2066], ["S", "4a", 0, 0.0771, 0.5853], ["S", "4a", 0, 0.2637, 0.9824], ["S", "4a", 0, 0.3057, 0.2443], ["S", "4a", 0, 0.3667, 0.6632], ["S", "4a", 0, 0.4993, 0.8832]], "relaxed_in": "r²SCAN", "starting_structure": "a calculated one from the Alexandria database"}, "values": {"bulk_modulus_GPa": null, "shear_modulus_GPa": null, "young_modulus_GPa": null, "poisson_ratio": null, "elastically_stable": null, "elastic_constants_GPa": null, "density_g_per_cm3": 3.74}, "ground_state": {"method": "r²SCAN", "program": "dft", "energy_above_hull_meV_per_atom": 121, "magnetic_order": "none"}, "notes_on_the_results": {"notes": ["A strain of about 1% moves atoms by up to 0.88 Å, too far for the stresses to be taken as linear in it, so there are no reliable elastic constants. The crystal is very soft along that motion, or unstable. Atoms of the site S5, counting that element's sites in the structure's order, move furthest, one of them roughly along a, under the strain ε₃ = +1%, ε₆ = −1.5% (x along a and y in the plane of a and b).", "A linear fit to the stresses all the same gives, in GPa, C₁₁ = 94.4, C₁₂ = 22.2, C₁₃ = 29.8, C₂₂ = 88.2, C₂₃ = 32.3, C₃₃ = 75.2, C₄₄ = 21.4, C₅₅ = −6.0, C₆₆ = −13.1 (atoms relaxed under strains of about 1%, x along a and y in the plane of a and b). By those the crystal would be mechanically unstable, but such a fit can't show that it is. These numbers may be far off, and don't count as results.", "The remaining notes are on the crystal's structure and ground state.", "In r²SCAN, a gap as narrow as this crystal's is often half the real one, or less."]}, "run_times": {"this_property": ["r²SCAN relaxation in a fixed cell for the elastic constants, 6 runs (18 atoms, 1,445 k-points): from 2.5 min to 5.3 min (both of those: 8 steps) on 16 vCPUs (AMD EPYC), summing to 21 min."]}}